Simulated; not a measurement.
{"formula": "Sr3PdPt6B2", "space_group": "R-3m", "property": "orbital make-up of the electronic states", "method": {"name": "r²SCAN, with Löwdin's projections of the states", "program": "our DFT code", "known_error": "In our tests on 61 crystals, our DFT code and VASP agreed within 0.05 eV on a centre and 1 point on a share nine times in ten, but another choice of orbitals often changes a share by 10 to 60% of itself, and typically moves a centre by 0.1 eV, or by 0.3 for an early metal's d and 0.7 for a metal's p."}, "notes": ["Our DFT code projects the states on free atoms' orbitals, made orthogonal by Löwdin's method, and our own script averages over energy, so counts and shares are approximate.", "A shell's centre is the mean energy of the middle 80% of its filled states, over all its element's atoms, and its marks are the means around their 10% and 90% points. Its count includes its share of the bonds, so a formally empty shell has one too.", "Energies are from the Fermi level, and states are counted down to −12 eV, or −17 for B 2p. A shell may have gaps between its marks, so its centre is a mean and needn't be a level. Weight in a distant band can pull a mark far out, and the centre too.", "Densities of states are of both spins, and are converged to about 5%, except beside narrow peaks and in dips. Those at the Fermi level are averaged over about 0.1 eV, so beside a steep edge they take in its tail.", "The rest of the states lies in shells that aren't named, such as most elements' outer s, or in no orbital, as between the atoms. Most metals' empty p shells aren't projected on, so their neighbours' counts and shares take in part of that weight.", "The empty d shell of Sr is projected on for the shares, and not for the counts.", "The d shell of Sr is wide enough to take in part of the neighbours' states, so its weight at the Fermi level can be too high.", "These states are calculated without spin–orbit coupling, which would split Pt 5d."], "values": {"filled_shells": {"Pd 4d": {"electrons_per_atom": 9.5, "centre_eV": -2.6, "lower_mark_eV": -4.1, "upper_mark_eV": -1.3}, "Pt 5d": {"electrons_per_atom": 9.0, "centre_eV": -3.68, "lower_mark_eV": -6.1, "upper_mark_eV": -1.7}, "B 2p": {"electrons_per_atom": 2.6, "centre_eV": -5.27, "lower_mark_eV": -7.5, "upper_mark_eV": -1.1}}, "states_at_the_fermi_level_per_eV_per_atom": 0.17, "mean_states_per_eV_per_atom_in_ranges_from_the_fermi_level": {"−1.5 to 0 eV": 0.41, "−0.3 to 0 eV": 0.18, "0 to 0.3 eV": 0.21, "0 to 1.5 eV": 0.34}, "shares_at_the_fermi_level_percent": {"Pt 5d": 28, "Sr 4d": 23, "B 2p": 17, "Pd 4d": 6, "the rest": 26}, "states_at_the_fermi_level_per_eV_per_atom_of_its_element": {"Sr 4d": 0.16, "Pd 4d": 0.11, "Pt 5d": 0.094, "B 2p": 0.17}}, "structure": {"cell": {"a": 5.595, "c": 23.188}, "sites": [["Sr", "3a", 0, 0, 0], ["Sr", "6c", 0, 0, 0.1434], ["Pd", "3b", 0, 0, 0.5], ["Pt", "18h", 0.1655, 0.8345, 0.3979], ["B", "6c", 0, 0, 0.3313]], "relaxed_in": "r²SCAN", "starting_structure": "a calculated one from the Open Quantum Materials Database"}, "ground_state": {"method": "r²SCAN", "program": "our DFT code", "energy_above_hull_meV_per_atom": 0, "magnetic_order": "none"}, "notes_on_the_results": {"notes": ["Within 1.5 eV of the Fermi level the density of states, per eV and atom and averaged over about 0.1 eV, is highest (0.68) at the lower end of that range. Within 1.5 eV of the Fermi level it is lowest (0.16) at −0.05 eV."]}, "run_times": {"this_property": ["Our DFT code, r²SCAN single point with density of states, 2 runs (12 atoms, 8×8×8 k-mesh, 14×14×14 k-mesh for the density of states): 31 to 40 s each on 16 vCPUs (AMD EPYC).", "Of these, the runs added for the analysis of the shells (methods run: r²SCAN) used 11 vCPU-minutes.", "Of these, the runs added for the analysis of the Fermi level (methods run: r²SCAN) used 8.3 vCPU-minutes.", "A calculation may also rest on runs that weren't added for it."]}}